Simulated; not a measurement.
{"formula": "La8CoPdPt2", "space_group": "P2/m", "property": "orbital make-up of the electronic states", "method": {"name": "r²SCAN, with Löwdin's projections of the states", "program": "our DFT code", "known_error": "In our tests on 61 crystals, our DFT code and VASP agreed within 0.05 eV on a centre and 1 point on a share nine times in ten, but another choice of orbitals often changes a share by 10 to 60% of itself, and typically moves a centre by 0.1 eV, or by 0.3 for an early metal's d and 0.7 for a metal's p."}, "notes": ["Our DFT code projects the states on free atoms' orbitals, made orthogonal by Löwdin's method, and our own script averages over energy, so counts and shares are approximate.", "A shell's centre is the mean energy of the middle 80% of its filled states, over all its element's atoms, and its marks are the means around their 10% and 90% points. Its count includes its share of the bonds, so a formally empty shell has one too.", "Energies are from the Fermi level, and states are counted down to −12 eV, or −17 for La 5d. A shell may have gaps between its marks, so its centre is a mean and needn't be a level. Weight in a distant band can pull a mark far out, and the centre too.", "Densities of states are of both spins, and are converged to about 5%, except beside narrow peaks and in dips. Those at the Fermi level are averaged over about 0.1 eV, so beside a steep edge they take in its tail.", "The rest of the states lies in shells that aren't named, such as most elements' outer s, or in no orbital, as between the atoms. Most metals' empty p shells aren't projected on, so their neighbours' counts and shares take in part of that weight.", "The d shell of La is wide enough to take in part of the neighbours' states, so its weight in the filled states and at the Fermi level can be too high.", "The f shell of La is empty in the free atom, so its count is mixed in from other states, and its weight in the filled states and at the Fermi level depends much on the projection.", "These states are calculated without spin–orbit coupling, which would split Pt 5d.", "The remaining notes are on the crystal's structure and ground state.", "r²SCAN puts the magnetic metals Cr, Fe and Co too low in energy beside many of their compounds, so one that has been made can seem unstable, most of all where that element is among its competing phases."], "caution": "The crystal's structure or ground state is in some doubt; see the notes after the results.", "structure": {"cell": {"a": 6.245, "b": 8.875, "c": 6.97, "beta": 89.65}, "sites": [["La", "2m", 0.3801, 0, 0.7487], ["La", "2n", 0.4009, 0.5, 0.7486], ["La", "4o", 0.109, 0.232, 0.2354], ["Co", "1a", 0, 0, 0], ["Pd", "1b", 0, 0.5, 0], ["Pt", "2l", 0.5, 0.2504, 0.5]], "relaxed_in": "r²SCAN", "starting_structure": "a calculated one from the Alexandria database"}, "values": {"filled_shells": {"La 5d": {"electrons_per_atom": 2.2, "centre_eV": -1.73, "lower_mark_eV": -4.1, "upper_mark_eV": -0.2}, "La 4f": {"electrons_per_atom": 0.2, "centre_eV": -2.01, "lower_mark_eV": -4.1, "upper_mark_eV": -0.2}, "Co 3d": {"electrons_per_atom": 7.9, "centre_eV": -1.86, "lower_mark_eV": -2.2, "upper_mark_eV": -1.4}, "Pd 4d": {"electrons_per_atom": 9.2, "centre_eV": -3.72, "lower_mark_eV": -4.1, "upper_mark_eV": -3.5}, "Pt 5d": {"electrons_per_atom": 8.8, "centre_eV": -3.98, "lower_mark_eV": -4.3, "upper_mark_eV": -3.6}}, "states_at_the_fermi_level_per_eV_per_atom": 0.72, "mean_states_per_eV_per_atom_in_ranges_from_the_fermi_level": {"−1.5 to 0 eV": 0.77, "−0.3 to 0 eV": 0.86, "0 to 0.3 eV": 0.89, "0 to 1.5 eV": 1.46}, "shares_at_the_fermi_level_percent": {"La 5d": 71, "La 4f": 7, "Co 3d": 3, "Pt 5d": 2, "Pd 4d": 1, "the rest": 15}, "states_at_the_fermi_level_per_eV_per_atom_of_its_element": {"La 5d": 0.77, "La 4f": 0.081, "Co 3d": 0.28, "Pd 4d": 0.1, "Pt 5d": 0.089}}, "ground_state": {"method": "r²SCAN", "program": "our DFT code", "energy_above_hull_meV_per_atom": 102, "magnetic_order": "ferromagnetic", "kind_of_order_is_decided_in_this_method": false}, "notes_on_the_results": {"notes": ["Within 1.5 eV of the Fermi level the density of states, per eV and atom and averaged over about 0.1 eV, is highest (2.53) at the upper end of that range. Within 1.5 eV of the Fermi level it is lowest (0.52) at −0.75 eV.", "The remaining notes are on the crystal's structure and ground state.", "The magnetic order is undecided, since a rougher run with opposed spins, which are slight within the atomic spheres, ended near or below parallel spins and wasn't followed up. DFT often gives a metal weak moments that the real one lacks, so this one's may not be real."]}, "run_times": {"this_property": ["Our DFT code, r²SCAN single point with density of states (12 atoms, 120 k-points, 880-point k-mesh for the density of states, spin-polarised): 2.5 min on 16 vCPUs (AMD EPYC)."]}}